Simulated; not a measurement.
{"formula": "LaPd4In6", "space_group": "P-6m2", "property": "electric field gradients and quadrupole couplings", "method": {"name": "r²SCAN", "program": "our DFT code", "known_error": "In our tests on 74 crystals, 83 quadrupole couplings of various elements lay typically 10% from the measured ones, and within 25% four times in five, though small ones can be far off."}, "notes": ["The gradients are for atoms at rest. Vzz is the tensor's principal value of largest size. A coupling is the size of eQVzz/h, for the isotope's tabulated quadrupole moment Q (Stone, IAEA, INDC(NDS)-0833, 2021). A site's number counts its element's sites in the structure's order.", "Spin–orbit coupling is left out, which can move the gradients at and beside In. In our tests it moved some heavy elements' by next to nothing, and Bi's in Bi₂Se₃ by over half."], "caution": "Some of these results are doubtful; see the notes after them.", "structure": {"cell": {"a": 7.817, "c": 4.348}, "sites": [["La", "1a", 0, 0, 0], ["Pd", "1c", "1/3", "2/3", 0], ["Pd", "3k", 0.7942, 0.2058, 0.5], ["In", "3j", 0.5345, 0.4655, 0], ["In", "3k", 0.1964, 0.8036, 0.5]], "relaxed_in": "r²SCAN", "starting_structure": "a calculated one from the Alexandria database"}, "values": {"sites": {"La": {"Vzz_1e21_V_per_m2": -6.91, "asymmetry": 0.0, "isotope": "139La", "quadrupole_coupling_size_MHz": 34.4, "highest_NQR_line_MHz": 7.37}, "Pd1": {"Vzz_1e21_V_per_m2": -3.74, "asymmetry": 0.0, "isotope": "105Pd", "quadrupole_coupling_size_MHz": 59.7, "highest_NQR_line_MHz": 17.9}, "Pd2": {"Vzz_1e21_V_per_m2": -2.69, "asymmetry": 0.31, "isotope": "105Pd", "quadrupole_coupling_size_MHz": 43.0, "highest_NQR_line_MHz": 12.7}, "In1": {"Vzz_1e21_V_per_m2": -4.75, "asymmetry": 0.01, "Vzz_axis": "along c", "isotope": "115In", "quadrupole_coupling_size_MHz": 88.7, "highest_NQR_line_MHz": 14.8}, "In2": {"Vzz_1e21_V_per_m2": 2.89, "asymmetry": 0.82, "Vzz_axis": "along c", "isotope": "115In", "quadrupole_coupling_size_MHz": 53.9, "highest_NQR_line_MHz": 8.47}}}, "ground_state": {"method": "r²SCAN", "program": "our DFT code", "energy_above_hull_meV_per_atom": 18, "magnetic_order": "none"}, "notes_on_the_results": {"notes": ["At In2, a coarser mesh of k-points changes the gradient by 11%.", "By Löwdin's projections, In1's p orbital along the axis of Vzz holds 0.72 electrons, and the two across it 0.68 each on average; In2's p orbital along the axis of Vzz holds 0.68 electrons, and the two across it 0.70 each on average. These counts move charge from anions to cations, so they compare only between sites with like neighbours, and to about 0.03 electron. In our tests an imbalance of under 0.2 electron followed the gradient poorly.", "The gradient at Pd1 and Pd2 is what is left of large parts that cancel. In our repeats of gradients over 0.3 × 10²¹ V/m² that passed our other checks, our DFT code's and VASP's sizes differed by over a quarter at 3 of 36 sites of Pd and 12 of 55 of Pt.", "At La, Pd1 and Pd2, a coarser mesh of k-points may change the gradient by up to a quarter, or by 0.04 × 10²¹ V/m² where it is small.", "Where the asymmetry is near 1, Vzz's sign and axis say little."]}, "run_times": {"this_property": ["Our DFT code, r²SCAN single point with electric field gradients, 2 runs (11 atoms): 54 s (588 k-points) and 71 s (960 k-points) on 4 vCPUs (AMD EPYC).", "Our DFT code, r²SCAN single point (11 atoms, 588 k-points): 40 s on 4 vCPUs (AMD EPYC).", "Together these used 11 vCPU-minutes."]}}